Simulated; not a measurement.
{"fragment": "CH3O", "formula": "CH3O", "covered_by": "(MeCp)*, 3 in the cell, or 1.7 a nm²", "abbreviations": {"MeCp": "methylcyclopentadienyl, C6H7"}, "face": "Rh(211)", "about": "Part of a network of reactions for the thermal atomic layer deposition of Rh on itself. The slab was cut from the crystal at rev-vdW-DF2's lattice (a = 3.811 Å), and is 8.4 Å thick, with its lowest 50% of atoms held. It has (111) terraces three atoms wide, between (100) steps. In rev-vdW-DF2's tests of this slab with Cl, CO and an adatom, a finer k-mesh than the energies' moved an energy of adsorption by up to 0.02 eV (1.3%), a wider cell (where the site was the same) by 0.006 eV (0.4%), and more held layers by 0.03 eV (1.7%), where the percentages are of those energies' mean size. The clean slab has no moment in rev-vdW-DF2, but r²SCAN+rVV10 has a magnetic state that is 2 meV an atom lower, which isn't used.", "method": "Plane-wave PAW DFT in our DFT code. rev-vdW-DF2 made the structures and vibrations, from starts that learned potentials proposed, and r²SCAN+rVV10, optB88-vdW and RPBE are single points on those structures. optB88-vdW is close kin to rev-vdW-DF2, so their agreement shows little. RPBE has no dispersion, so it binds large fragments too weakly, to the slab and to each other. A star marks what is adsorbed. Energies are electronic, with no zero-point energy unless they say so. PET-MAD ran with D3 dispersion. The slab is Rh120, with its lowest 60 atoms held, in a cell of 1.78 nm² by 25 Å, with a dipole correction. Its k-mesh is 2×2 shifted for structures and 2×2 shifted for energies, which are extrapolated from a Gaussian smearing of 0.2 eV. Each energy had a search for lower electronic states. rev-vdW-DF2's also tested for a magnet, and the other methods have spin only where it found one. In a bond or a structure the slab's atoms are marked (s) and the layer's (l), and z is from the slab's highest atom under the layer alone. Atoms count as bonded within 1.22 times the sum of their covalent radii plus 0.1 Å, and hollows of different stacking aren't told apart. Wavenumbers are with the slab held still, so by the reduced mass the stretch of a bond to one of its atoms is too low, by up to about half where that atom is much the lighter. The layer is held still too, so the stretch of a heavy atom's bond to one of its light atoms can be several times too low. The layer's copies are spectators, and whatever the equation names is added to them. Every structure has that same count, which stay whole on the slab but are arranged anew, and its energy is taken against the layer alone, as its own search arranged it, which needn't be the lowest way. What is added can squeeze the spectators into the rest of a small cell, which can cost more than on a wide face at this coverage. Only a metal atom that is added, bare or in a complex, may bond to spectators, and not if one of its ligands is their like. Any other bond to one counts as another species, and so as another step. Whether such a layer would form, or last at a process's temperature, isn't tested here.", "the_layer_alone_in_rev-vdW-DF2": {"copies_by_their_bonds": {"C to 1 Rh (×5)": 3}}, "known_errors": ["Against 9 binding energies of H, O and small molecules on Ru, Rh and Ir, derived from measurements, the mean absolute error was 0.33 eV (29% of the mean size) in rev-vdW-DF2, 0.49 (43%) in r²SCAN+rVV10, 0.33 (29%) in optB88-vdW and 0.29 (25%) in RPBE. In rev-vdW-DF2, all of them were too strong. RPBE's error is mostly that of NH₃ and two alkanes, which it binds too weakly or not at all. In rev-vdW-DF2, 7 differences between them of over 0.2 eV (0.61 on average) were 25% off, and 100% had the right sign. So rev-vdW-DF2 missed our pass mark (0.2 eV and 25%, with differences under 50% off and 85% right in sign). Trends between faces are barely tested. No measured case had a halogen, a precursor or a large ligand, or was on Mo or a compound.", "That check is of clean faces. Among spectators only two values were checked, water's binding among O on Ru and CO's barrier to burning among O on Rh (with 0.44 of a layer, against the measured 0.5), and the mean absolute error was 0.18 eV (20% of the mean size) in rev-vdW-DF2, 0.33 (37%) in r²SCAN+rVV10, 0.18 (21%) in optB88-vdW and 0.27 (30%) in RPBE. These are too few for a pass.", "A lower arrangement may exist. A fragment that is no step's reactant has seldom had such a start.", "Of 161 random states and tops on covered faces, a search twice as long from another seed found one lower by over 0.1 eV for 29 (18%), by 1.12 eV at most, and only a higher one for 25. It found one for 1 of the 2 that had none.", "In 14 random cases with no spin in the narrower cells, VASP's r²SCAN+rVV10 gave the saddles' heights over their two ends within 0.008 eV of this program's on average (1.0% of their mean size), and 0.04 eV at worst."], "search": "The learned potential PET-MAD relaxed 66 starts, and then 32 changes to the lowest. Some were set aside, as it bonded to a spectator (3 starts); a spectator broke up (3 starts); it broke up (1 start). Another learned potential relaxed the lowest again. DFT relaxed 4 of the proposed structures.", "reaction": "CH4(g) + H2O(g) → CH3O* + 1.5 H2(g)", "its_energy_eV": {"covered": {"rev-vdW-DF2": 0.49, "r²SCAN+rVV10": 0.47, "optB88-vdW": 0.38, "RPBE": 1.24, "range": "0.86 eV, 133% of their mean size (0.11 eV without RPBE)", "signs": "agree"}, "clean": {"rev-vdW-DF2": 0.4, "r²SCAN+rVV10": 0.38, "optB88-vdW": 0.31, "RPBE": 1.11}}, "rise_from_the_clean_face_eV": {"rev-vdW-DF2": 0.09, "r²SCAN+rVV10": 0.09, "optB88-vdW": 0.07, "RPBE": 0.13, "range": "0.06 eV, of values near zero (0.02 eV without RPBE)", "signs": "agree"}, "in_rev-vdW-DF2": {"bonded": "O to 2 Rh", "bonded_on_the_clean_face": "O to 2 Rh", "bonds_to_the_slab_Å": {"O5–Rh(s)": [2.08, 2.08]}, "own_bonds_Å": {"C1–H2": 1.1, "C1–H3": 1.11, "C1–H4": 1.1, "C1–O5": 1.43}, "bader_charge_e": -0.45, "bader_charges_e": {"C1": 0.49, "H2": 0.01, "H3": 0.01, "H4": 0.0, "O5": -0.96}, "work_function_eV": {"the_layer_alone": 4.05, "with_it": 3.98}, "wavenumbers_cm-1": "67 122 141 215 311 360 983 1112 1121 1397 1418 1420 2864 2931 2960", "to_the_nearest_spectators_Å": ["H4–H(l) 2.70", "O5–C(l) 3.19", "H3–H(l) 3.78"], "structure_Å": "C1 0.00 0.00 2.53; H2 -0.11 0.90 3.15; H3 -0.97 -0.22 2.05; H4 0.29 -0.85 3.17; O5 1.03 0.22 1.56; Rh(s) 0.72 1.53 -0.02; Rh(s) 1.26 -1.10 -0.03; H(l) 0.07 -3.30 2.06; C(l) 4.08 0.94 2.13; H(l) -2.97 -3.41 2.43"}, "notes": ["Some of the clean face's values are from a cell of another width."], "run_times": ["a search for a fragment's layers with the learned potential PET-MAD (250 atoms): 10,582 s on 16 vCPUs (AMD EPYC).", "anneals by molecular dynamics, and relaxations with a learned potential, and not DFT (159 atoms): 96 s on one shared H100.", "relaxations with a learned potential, and not DFT, 2 runs (159 to 164 atoms): 2 s each on one shared H100.", "rev-vdW-DF2 relaxation of a slab in our DFT code, 8 runs (159 to 164 atoms): 254 to 1,196 s each on 16 vCPUs (AMD EPYC, Intel Xeon).", "rev-vdW-DF2 single point on a slab in our DFT code, with a search for lower electronic states, 4 runs (159 to 164 atoms): 113 to 1,584 s each on 16 vCPUs (AMD EPYC, Intel Xeon).", "a search for a fragment's poses with the learned potential PET-MAD (125 atoms): 262 s on 16 vCPUs (Intel Xeon).", "a search for a fragment's poses among spectators with the learned potential PET-MAD (164 atoms): 1,050 s on 16 vCPUs (Intel Xeon).", "r²SCAN+rVV10 single point on a slab in our DFT code, with a search for lower electronic states, 2 runs (159 to 164 atoms): 427 to 660 s each on 16 vCPUs (Intel Xeon).", "optB88-vdW single point on a slab in our DFT code, with a search for lower electronic states, 2 runs (159 to 164 atoms): 123 to 134 s each on 16 vCPUs (AMD EPYC).", "RPBE single point on a slab in our DFT code, with a search for lower electronic states, 2 runs (159 to 164 atoms): 77 to 156 s each on 16 vCPUs (AMD EPYC, Intel Xeon).", "rev-vdW-DF2 force constants of an adsorbate by finite differences in our DFT code (164 atoms): 1,852 s on 16 vCPUs (AMD EPYC)."]}